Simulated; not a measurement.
{"title": "Co-reactant's ligand exchange, on α-cristobalite SiO₂(101) with 4.9 single silanols per nm²: first Ni(acac)₂ binds at O–H and loses acac as Hacac; and in this step N₂H₄ replaces the grafted group's acac with NHNH₂, releasing Hacac", "sort": "co-reactant's ligand exchange", "process": "Steps of this sort occur in a co-reactant's half-cycle of atomic layer deposition. These molecules and this surface are one of many combinations that were calculated for comparison, and need not be a working process.", "equation": "O–Ni(acac)* + N₂H₄ → O–Ni(NHNH₂)* + Hacac", "notation": "A star marks what is bound to the surface. The atoms before a grafted atom count the surface's hydrogens that its ligands have taken, and it may be bonded to more. acac is acetylacetonato.", "surface": "α-cristobalite SiO₂(101) with 4.9 single silanols per nm², carrying the product of O–H* + Ni(acac)₂ → O–Ni(acac)* + Hacac. Its Ni atom is bonded to one O and one OH of the face's own", "molecules": ["Ni(acac)₂, bis(acetylacetonato)nickel", "N₂H₄, hydrazine", "Hacac, acetylacetone (enol)"], "series": [{"series": "on α-cristobalite SiO₂(101) with 4.9 single silanols per nm²: first M(acac)₂ binds at O–H and loses acac as Hacac; and in this step N₂H₄ replaces the grafted group's acac with NHNH₂, releasing Hacac", "what_changes": "the central atom M", "here": "Ni"}, {"series": "on α-cristobalite SiO₂(101) with 4.9 single silanols per nm²: first NiL₂ binds at O–H and loses L as HL; and in this step N₂H₄ replaces the grafted group's L with NHNH₂, releasing HL", "what_changes": "the ligand L", "here": "acac"}, {"series": "on α-cristobalite SiO₂(101) with 4.9 single silanols per nm²: first Ni(acac)₂ binds at O–H and loses acac as Hacac; and in this step HY replaces the grafted group's acac with Y, releasing Hacac", "what_changes": "the molecule HY", "here": "N₂H₄"}], "method": {"slab": "The slab was cut from the bulk crystal, with two sheets of tetrahedra. Its lowest layers are held at the bulk's places, and their cut bonds are capped with H. Its top was annealed with the learned potential PET-MAD-S 1.6, and r²SCAN+rVV10 then chose among several forms. The cell has r²SCAN+rVV10's own lattice constants. For this record DFT relaxed all but the 40 held atoms of the slab's 126 (NiSi₃₂C₅H₂₂O₆₆), in a periodic cell of 12.86 by 12.86 Å at 99° (1.63 nm²) that is 27.5 Å high.", "dft": "Plane-wave PAW DFT in our DFT code, with a cutoff of 540 eV (around which the plane waves fade out), the Γ point alone, Gaussian smearing of 0.01 eV and a dipole correction. Each gas is one molecule in a box, at the same cutoff. Structures were converged on r²SCAN+rVV10's own forces, to 0.03 eV/Å unless a doubt says otherwise, by our optimiser, in which a learned potential only chooses the next point. Each energy is then a single point with a search for lower electronic states, magnetic ones included. The values in HSE06-D3(BJ), rev-vdW-DF2, RPBE and ωB97M-V are such single points on r²SCAN+rVV10's structures, and not those methods' own minima or saddles. RPBE has no dispersion term, so can put a state that dispersion binds, as it does a large adsorbed molecule, far too high.", "search": "Paths were searched with the potential PET-MAD (PET-MAD-S 1.6, learned from r²SCAN without spin), with D3(BJ) added. From 6 choices of reacting atoms it relaxed 298 poses with the bonds half made, tried to climb from 41 of them to saddles, and drove the bonds from 20 other starts, and found 38 paths, repeats included. The choices were of these sorts: at the grafted Ni, with the molecule's hydrogen going straight to the acac; at the grafted Ni, with the molecule's proton passed on by an OH bonded to one Si; at the grafted Ni, with the molecule's proton passed on by an OH bonded to one Ni and one Si. A second learned potential made 174 further searches for saddles and relaxed 200 poses of the adsorbed gas. 7 of the lowest paths were then tried in DFT. The record gives one that runs downhill from the gas if there is one, and otherwise the lowest, preferring those without side reactions. Each saddle has a negative curvature in DFT, and was followed down on both sides. A lower path, or another reaction altogether, may exist. Any barrier between the gas and the path's start wasn't searched for in DFT. For the product, DFT also began from a like step's form, with this step's elements put in and relaxed on a learned potential.", "zero_point_terms": "They are harmonic, from the vibrations of 14 atoms at and around the reacting bonds, with all the others held. Each is for r²SCAN+rVV10's own states, and needn't suit a method whose value is between others. None is given for a value whose free molecule isn't wholly among those atoms.", "warnings": "The optimiser's points go through the program's interface for dynamics, which can warn of a trajectory's energy whenever the search jumps to an unrelated structure. A real change of electronic state at a given structure shows against its single point, and is then listed as a doubt."}, "known_errors": ["This sort of step missed our check against measurements. Against 4 measured apparent activation energies, of silanes with silica's OH and of water with Al–CH₃, with zero-point terms added, r²SCAN+rVV10 was off by 0.27 eV on average (31% of their mean size), and too low in 2. On the same structures the error was 0.26 eV (30%) in HSE06-D3(BJ), 0.28 eV (33%) in rev-vdW-DF2, 0.48 eV (56%) in RPBE. Of 5 differences over 0.3 eV between those cases, r²SCAN+rVV10 had the right sign in 3, and was off by 0.45 eV (55%) on average. One reference was measured in supercritical CO₂, and one is our slope through two measured rates. No barrier of a metal precursor, or on a nitride, was checked. As a rough test of energies, one molecule's ligand exchanges in r²SCAN+rVV10 released this share of a whole cycle's measured heat, which includes the film's condensation: 72% for Al₂O₃.", "In 97 random steps of this kind, searched with one potential, a second search with twice the tries found a path more than 0.1 eV lower, or one with no barrier, in 16, where barriers averaged 0.9 eV. Three slower ones hadn't ended, and neither search can find a mechanism that wasn't among its routes.", "On our structures, mostly of non-metals, VASP's single points repeated 133 of r²SCAN+rVV10's barriers to 0.008 eV on average (1% of their mean size), and 159 reaction energies to 0.012 eV (1%). A finer k-mesh moved such values by under 0.01 eV on average (under 1%), and by 0.17 eV at most.", "Energies are electronic ones, extrapolated to no smearing, with no zero-point, thermal or entropy terms and no spin–orbit coupling. They hold for this slab and coverage, and the slab's size wasn't varied for this case."], "doubts": ["Some of these results are doubtful; see the notes after them."], "reacting_bonds": {"site_and_mechanism": "at the grafted Ni, with the molecule's hydrogen going straight to the acac", "bonds_to_form": ["H129–O115", "Ni112–N127"], "bonds_to_break": ["N127–H129"], "bonds_free_to_break_or_stay": ["Ni112–O115", "Ni112–O119"]}, "outcome": "Two saddles were found on the path. The path's largest rise is from the adsorbed complex to the products apart.", "values": [{"quantity": "barrier", "definition": "The energy of saddle 2 less that of the adsorbed complex. It's the path's largest rise from a minimum to a later saddle. The path itself starts 0.24 eV above the latter, and no barrier between those two was calculated. In rev-vdW-DF2 and RPBE, another of the path's saddles or minima gives a larger value, which is the one given.", "eV": {"r²SCAN+rVV10": 1.28, "HSE06-D3(BJ)": 1.2, "rev-vdW-DF2": 1.24, "RPBE": 1.18, "ωB97M-V": 1.36}, "agreement": "The slab's 4 methods with dispersion span 0.16 eV, or 13% of r²SCAN+rVV10's value.", "zero_point_term_to_add_eV": {"r²SCAN+rVV10": -0.2}}, {"quantity": "saddle's energy from the gas", "definition": "The energy of saddle 2 less that of the reactants apart. It's negative where the saddle lies below the gas's level. In rev-vdW-DF2 and RPBE, another of the path's saddles or minima gives a larger value, which is the one given.", "eV": {"r²SCAN+rVV10": -0.06, "HSE06-D3(BJ)": 0.26, "rev-vdW-DF2": -0.66, "RPBE": 0.25, "ωB97M-V": 0.38}, "agreement": "The slab's 4 methods with dispersion disagree on the sign, and span 1.04 eV. RPBE, without dispersion, has the opposite sign to r²SCAN+rVV10.", "zero_point_term_to_add_eV": {"r²SCAN+rVV10": -0.04}}, {"quantity": "reverse barrier", "definition": "The energy of saddle 1 less that of intermediate 1. It's the largest such rise on the way back from the path's end. In HSE06-D3(BJ), rev-vdW-DF2, RPBE and ωB97M-V, another of the path's saddles or minima gives a larger value, which is the one given.", "eV": {"r²SCAN+rVV10": 0.05, "HSE06-D3(BJ)": 0.0, "rev-vdW-DF2": 0.15, "RPBE": 0.18, "ωB97M-V": 0.04}, "agreement": "The slab's 4 methods with dispersion span 0.15 eV.", "zero_point_term_to_add_eV": {"r²SCAN+rVV10": 0.01}}, {"quantity": "largest rise", "definition": "Each method's own largest rise from one state to a later one, between the reactants and the products, among the states that it calculated. In r²SCAN+rVV10 it's from the adsorbed complex to the products apart.", "eV": {"r²SCAN+rVV10": 2.62, "HSE06-D3(BJ)": 2.51, "rev-vdW-DF2": 2.2, "RPBE": 1.18, "ωB97M-V": 2.69}, "agreement": "The slab's 4 methods with dispersion span 0.49 eV, or 19% of r²SCAN+rVV10's value."}, {"quantity": "adsorption energy", "definition": "The energy of the adsorbed complex less that of the reactants apart. It's negative where the gas binds, before it reacts. Only places near the reacting sites were searched.", "eV": {"r²SCAN+rVV10": -1.34, "HSE06-D3(BJ)": -0.94, "rev-vdW-DF2": -1.9, "RPBE": -0.93, "ωB97M-V": -0.99}, "agreement": "The slab's 4 methods with dispersion agree on the sign, and span 0.96 eV, or 72% of r²SCAN+rVV10's value. RPBE, without dispersion, has the same sign as r²SCAN+rVV10.", "zero_point_term_to_add_eV": {"r²SCAN+rVV10": 0.16}}, {"quantity": "reaction energy", "definition": "The energy of the products apart less that of the reactants apart. It's negative where the step releases energy. The surface after was relaxed from this path's end, and may not be in its lowest form.", "eV": {"r²SCAN+rVV10": 1.29, "HSE06-D3(BJ)": 1.57, "rev-vdW-DF2": 0.3, "RPBE": 0.18, "ωB97M-V": 1.7}, "agreement": "The slab's 4 methods with dispersion agree on the sign, and span 1.40 eV, or 109% of r²SCAN+rVV10's value. RPBE, without dispersion, has the same sign as r²SCAN+rVV10."}, {"quantity": "reaction energy to the lowest product found", "definition": "The same equation's energy, to the lowest product found, which DFT relaxed from a form that this or a like step had reached. This case's series take this value. In it O105 is bonded to H109, Si82 and Ni112; Ni112 is bonded to N128, N127, O98 and O105; N127 is bonded to H130, N128 and Ni112.", "eV": {"r²SCAN+rVV10": 0.82, "HSE06-D3(BJ)": 1.07, "rev-vdW-DF2": 0.01, "RPBE": 0.15, "ωB97M-V": 1.13}, "agreement": "The slab's 4 methods with dispersion agree on the sign, and span 1.12 eV, or 137% of r²SCAN+rVV10's value. RPBE, without dispersion, has the same sign as r²SCAN+rVV10."}, {"quantity": "reaction energy before anything leaves", "definition": "The energy of the path's end less that of the reactants apart.", "eV": {"r²SCAN+rVV10": -0.08, "HSE06-D3(BJ)": 0.26, "rev-vdW-DF2": -0.81, "RPBE": 0.07, "ωB97M-V": 0.33}, "agreement": "The slab's 4 methods with dispersion disagree on the sign, and span 1.14 eV. RPBE, without dispersion, has the opposite sign to r²SCAN+rVV10.", "zero_point_term_to_add_eV": {"r²SCAN+rVV10": 0.05}}, {"quantity": "desorption energy of what leaves", "definition": "The energy of the products apart less that of the path's end. It includes the surface's relaxation afterwards, and no barrier to it was searched for.", "eV": {"r²SCAN+rVV10": 1.37, "HSE06-D3(BJ)": 1.31, "rev-vdW-DF2": 1.11, "RPBE": 0.11, "ωB97M-V": 1.37}, "agreement": "The slab's 4 methods with dispersion agree on the sign, and span 0.26 eV, or 19% of r²SCAN+rVV10's value. RPBE, without dispersion, has the same sign as r²SCAN+rVV10."}], "rate_constants": {"about": "log₁₀ of rates in s⁻¹ over one saddle at one site, by harmonic transition-state theory. Each takes its method's energies, and r²SCAN+rVV10's quantum vibrations of the atoms that the zero-point terms cover, with those under 50 cm⁻¹ raised to that. The spread is that of the methods with dispersion. It isn't the whole error, since tunnelling, other paths, anharmonic motion and the other atoms' entropy are left out. None is given where a barrier is too low for the theory, or from a molecule that the method binds by under 3kT. They haven't been checked against measurements, and aren't rates of growth or etching.", "tables": [{"of": "From the gas over saddle 2. It's for a free site and an ideal gas at 1 Torr, and holds while adsorbed molecules mostly desorb again. None is given where they would mostly fill the site. In rev-vdW-DF2 and RPBE another saddle or minimum gives a larger rise, so there the step is probably slower. The products lie above this saddle, so the whole step can be far slower.", "rates": [{"celsius": 100, "log10_per_second": {"r²SCAN+rVV10": null, "HSE06-D3(BJ)": -2.4, "rev-vdW-DF2": null, "RPBE": -0.9, "ωB97M-V": -3.9}}, {"celsius": 200, "log10_per_second": {"r²SCAN+rVV10": null, "HSE06-D3(BJ)": -1.8, "rev-vdW-DF2": null, "RPBE": -0.6, "ωB97M-V": -3.0}}, {"celsius": 300, "log10_per_second": {"r²SCAN+rVV10": 1.5, "HSE06-D3(BJ)": -1.3, "rev-vdW-DF2": null, "RPBE": -0.4, "ωB97M-V": -2.3}}, {"celsius": 400, "log10_per_second": {"r²SCAN+rVV10": 1.4, "HSE06-D3(BJ)": -1.0, "rev-vdW-DF2": null, "RPBE": -0.2, "ωB97M-V": -1.9}}]}, {"of": "From the adsorbed complex over saddle 2. The molecule can desorb instead, so this doesn't rank gases by how readily they react. In rev-vdW-DF2 and RPBE another saddle or minimum gives a larger rise, so there the step is probably slower. The products lie above this saddle, so the whole step can be far slower.", "rates": [{"celsius": 100, "log10_per_second": {"r²SCAN+rVV10": -1.6, "HSE06-D3(BJ)": -0.6, "rev-vdW-DF2": 0.3, "RPBE": 1.0, "ωB97M-V": -2.8}, "spread_in_decades": 3.1}, {"celsius": 200, "log10_per_second": {"r²SCAN+rVV10": 1.5, "HSE06-D3(BJ)": 2.3, "rev-vdW-DF2": 3.1, "RPBE": 3.6, "ωB97M-V": 0.6}, "spread_in_decades": 2.5}, {"celsius": 300, "log10_per_second": {"r²SCAN+rVV10": 3.6, "HSE06-D3(BJ)": 4.2, "rev-vdW-DF2": 4.9, "RPBE": 5.3, "ωB97M-V": 2.8}, "spread_in_decades": 2.1}, {"celsius": 400, "log10_per_second": {"r²SCAN+rVV10": 5.1, "HSE06-D3(BJ)": 5.6, "rev-vdW-DF2": 6.2, "RPBE": 6.5, "ωB97M-V": 4.4}, "spread_in_decades": 1.8}]}]}, "notes": ["HSE06-D3(BJ)'s values are less sure, since the program warned of saddle 1 and the path's end (dispersion reference change)."], "states": {"about": "All of these are r²SCAN+rVV10's, unless a key names another method. An atom's number is its place in the cell, and a bonded neighbour is any atom within about 1.3 times the sum of the covalent radii, which at a saddle can be a mere contact. Energies count from the surface before the step, with any arriving gas far away. An imaginary wavenumber is from DFT's curvature along a direction that the optimiser's model gave, so its size is a lower limit. Stiff vibrations are the harmonic ones above 1300 cm⁻¹, of the atoms around the reacting bonds alone. Atoms' moments are Hirshfeld's. A slab's gap and edges are those of the whole thin slab at its k-points, surface states and underside included, so they aren't the material's own. Where a molecule has no bound empty level, its LUMO is a state of its box. The dipole is the whole cell's, and is positive where its positive end is on top.", "in_order": [{"state": "the surface before the step", "is": "a minimum", "lengths_Å": {"Ni112–O115": 1.91, "Ni112–O119": 1.93}, "stiff_vibrations_per_cm": [1404, 1544, 3692], "bonded_neighbours_Å": {"Ni112": "O98 1.83, O115 1.91, O119 1.93, O104 2.09", "O115": "C114 1.27, Ni112 1.91", "O119": "C117 1.29, Ni112 1.93"}, "bader_charges_e": {"Ni112": 1.33, "O115": -1.21, "O119": -1.22}, "moments_muB": {"cell": 2.0, "Ni112": 1.7}, "gap_eV": {"r²SCAN+rVV10": 2.45, "HSE06-D3(BJ)": 4.42}, "band_edges_from_the_vacuum_eV": {"r²SCAN+rVV10": {"highest_filled": -5.74, "lowest_empty": -3.29}, "HSE06-D3(BJ)": {"highest_filled": -6.51, "lowest_empty": -2.09}}, "dipole_e_Å": 0.48}, {"state": "the arriving gas", "is": "a molecule of N₂H₄", "lengths_Å": {"N127–H129": 1.02}, "stiff_vibrations_per_cm": [1304, 1337, 1673, 1687, 3441, 3454, 3547, 3553], "bonded_neighbours_Å": {"N127": "H130 1.01, H129 1.02, N128 1.43", "H129": "N127 1.02"}, "bader_charges_e": {"N127": -0.69, "H129": 0.33}, "homo_lumo_gap_eV": {"r²SCAN+rVV10": 5.77, "HSE06-D3(BJ)": 6.32}}, {"state": "the adsorbed complex", "is": "a minimum off the path, the lowest that was found with the gas whole, which may lie at another site", "energy_eV": -1.34, "lengths_Å": {"N127–H129": 1.02, "N128–Ni112": 1.91, "N127–H101": 1.85}, "bonded_neighbours_Å": {"H101": "O97 0.98", "Ni112": "O115 1.82, O119 1.83, O98 1.87, N128 1.91", "N127": "H129 1.02, H130 1.02, N128 1.45", "N128": "H132 1.02, H131 1.02, N127 1.45, Ni112 1.91", "H129": "N127 1.02"}, "bader_charges_e": {"H101": 0.63, "Ni112": 1.04, "N127": -0.71, "N128": -0.7, "H129": 0.41, "sum over the atoms from the gas": 0.25}, "gap_eV": {"r²SCAN+rVV10": 2.45, "HSE06-D3(BJ)": 4.56}, "dipole_e_Å": 0.65, "other_bonds_since_the_reactants": "Ni112–N128 formed, and O104–Ni112 parted"}, {"state": "the path's start", "is": "a minimum", "energy_eV": -1.1, "lengths_Å": {"H129–O115": 2.23, "Ni112–N127": 2.92, "N127–H129": 1.02, "Ni112–O115": 1.91, "Ni112–O119": 1.91}, "other_bonds_since_the_reactants": "Ni112–N128 formed, and O104–Ni112 parted"}, {"state": "saddle 1", "is": "a saddle", "energy_eV": -0.07, "lengths_Å": {"H129–O115": 1.99, "Ni112–N127": 1.92, "N127–H129": 1.02, "Ni112–O115": 2.66, "Ni112–O119": 1.84}, "angles_deg": {"N127–H129–O115": 117, "Ni112–O115–H129": 63, "H129–N127–Ni112": 112, "O115–Ni112–N127": 67, "O119–Ni112–N127": 112}, "imaginary_wavenumber_per_cm": 57, "bonded_neighbours_Å": {"Ni112": "O119 1.84, O98 1.85, N128 1.88, N127 1.92", "O115": "C114 1.26", "O119": "C117 1.28, Ni112 1.84", "N127": "H130 1.01, H129 1.02, N128 1.43, Ni112 1.92", "H129": "N127 1.02"}, "bader_charges_e": {"Ni112": 1.06, "O115": -1.26, "O119": -1.18, "N127": -0.73, "H129": 0.48}, "gap_eV": {"r²SCAN+rVV10": 2.06, "HSE06-D3(BJ)": 4.33}, "dipole_e_Å": 0.68, "other_bonds_since_the_reactants": "Ni112–N128 formed, and O104–Ni112 parted"}, {"state": "intermediate 1", "is": "a minimum", "energy_eV": -0.12, "lengths_Å": {"H129–O115": 1.53, "Ni112–N127": 1.85, "N127–H129": 1.06, "Ni112–O115": 3.19, "Ni112–O119": 1.83}, "bonded_neighbours_Å": {"Ni112": "O119 1.83, O98 1.84, N127 1.85, N128 1.88", "O115": "C114 1.26", "O119": "C117 1.28, Ni112 1.83", "N127": "H130 1.01, H129 1.06, N128 1.41, Ni112 1.85", "H129": "N127 1.06"}, "bader_charges_e": {"Ni112": 0.98, "O115": -1.25, "O119": -1.18, "N127": -0.77, "H129": 0.56}, "gap_eV": {"r²SCAN+rVV10": 2.29, "HSE06-D3(BJ)": 4.51}, "dipole_e_Å": 0.74, "other_bonds_since_the_reactants": "Ni112–N128 formed, and O104–Ni112 parted"}, {"state": "saddle 2", "is": "a saddle", "energy_eV": -0.06, "lengths_Å": {"H129–O115": 1.18, "Ni112–N127": 1.83, "N127–H129": 1.28, "Ni112–O115": 3.21, "Ni112–O119": 1.83}, "angles_deg": {"N127–H129–O115": 171, "Ni112–O115–H129": 37, "H129–N127–Ni112": 99, "O115–Ni112–N127": 49, "O119–Ni112–N127": 106}, "imaginary_wavenumber_per_cm": 527, "bonded_neighbours_Å": {"Ni112": "N127 1.83, N128 1.87, O119 1.83, O98 1.87", "O115": "H129 1.18, C114 1.30", "O119": "C117 1.27, Ni112 1.83", "N127": "H130 1.02, H129 1.28, N128 1.41, Ni112 1.83", "H129": "O115 1.18, N127 1.28"}, "bader_charges_e": {"Ni112": 0.94, "O115": -1.24, "O119": -1.18, "N127": -0.74, "H129": 0.61}, "gap_eV": {"r²SCAN+rVV10": 2.49, "HSE06-D3(BJ)": 4.39}, "dipole_e_Å": 0.63, "other_bonds_since_the_reactants": "Ni112–N128 formed, and O104–Ni112 parted"}, {"state": "the path's end", "is": "a minimum", "energy_eV": -0.08, "lengths_Å": {"H129–O115": 1.04, "Ni112–N127": 1.83, "N127–H129": 1.52, "Ni112–O115": 3.2, "Ni112–O119": 1.83}, "bonded_neighbours_Å": {"Ni112": "N127 1.83, N128 1.86, O119 1.83, O98 1.88", "O115": "H129 1.04, C114 1.31", "O119": "C117 1.26, Ni112 1.83", "N127": "H130 1.02, N128 1.41, Ni112 1.83", "H129": "O115 1.04"}, "bader_charges_e": {"Ni112": 0.92, "O115": -1.24, "O119": -1.19, "N127": -0.7, "H129": 0.64}, "gap_eV": {"r²SCAN+rVV10": 2.25, "HSE06-D3(BJ)": 4.06}, "dipole_e_Å": 0.66, "other_bonds_since_the_reactants": "Ni112–N128 formed, and O104–Ni112 parted"}, {"state": "the surface after the step", "is": "a minimum", "lengths_Å": {"Ni112–N127": 1.82}, "stiff_vibrations_per_cm": [1444, 1638, 3359, 3374, 3517, 3788], "bonded_neighbours_Å": {"Ni112": "O98 1.79, N127 1.82, N128 1.84", "N127": "H130 1.03, N128 1.38, Ni112 1.82"}, "bader_charges_e": {"Ni112": 0.73, "N127": -0.55}, "gap_eV": {"r²SCAN+rVV10": 1.73, "HSE06-D3(BJ)": 3.79}, "band_edges_from_the_vacuum_eV": {"r²SCAN+rVV10": {"highest_filled": -5.05, "lowest_empty": -3.32}, "HSE06-D3(BJ)": {"highest_filled": -6.33, "lowest_empty": -2.54}}, "dipole_e_Å": 0.29, "other_bonds_since_the_reactants": "Ni112–N128 formed, and O104–Ni112 parted"}, {"state": "the leaving gas", "is": "a molecule of C₅H₈O₂", "lengths_Å": {"H129–O115": 1.04}, "stiff_vibrations_per_cm": [1330, 1548, 1637, 2496], "bonded_neighbours_Å": {"O115": "H129 1.04, C114 1.31", "O119": "C117 1.25", "H129": "O115 1.04"}, "bader_charges_e": {"O115": -1.2, "O119": -1.2, "H129": 0.65}, "homo_lumo_gap_eV": {"r²SCAN+rVV10": 4.03, "HSE06-D3(BJ)": 4.89}}]}, "structures": {"about": "Positions in Å of the reacting groups and the atoms that hold them, with the vacuum along +z. The slab is periodic in its plane, so two bonded atoms may be printed a cell apart. The minima and saddles are r²SCAN+rVV10's.", "the path's start": "O98 1.42 11.28 13.86; Ni112 1.22 10.14 15.39; C113 3.26 6.51 15.90; C114 2.98 7.98 15.98; O115 1.88 8.34 15.44; C116 3.87 8.84 16.62; C117 3.68 10.21 16.81; C118 4.72 11.01 17.54; O119 2.69 10.88 16.36; H120 4.29 6.27 16.18; H121 2.58 5.98 16.58; H122 3.06 6.15 14.89; H123 4.77 8.40 17.03; H124 4.23 11.63 18.29; H125 5.47 10.38 18.01; H126 5.20 11.68 16.83; N127 -1.01 8.29 15.77; N128 -0.66 9.46 15.00; H129 -0.24 7.64 15.64; H130 -1.84 7.88 15.35; H131 -1.36 10.16 15.21; H132 -0.74 9.29 14.00", "saddle 1": "O98 1.52 11.03 13.94; Ni112 0.77 10.03 15.31; C113 2.93 5.86 15.44; C114 2.41 7.23 15.79; O115 1.17 7.43 15.66; C116 3.35 8.18 16.26; C117 3.20 9.53 16.62; C118 4.36 10.21 17.30; O119 2.22 10.32 16.41; H120 3.99 5.73 15.63; H121 2.37 5.10 15.98; H122 2.74 5.69 14.37; H123 4.33 7.77 16.49; H124 3.99 10.85 18.10; H125 5.08 9.49 17.71; H126 4.87 10.85 16.58; N127 -0.69 9.17 16.23; N128 -0.90 9.31 14.82; H129 -0.46 8.21 16.48; H130 -1.43 9.59 16.78; H131 -1.76 9.80 14.57; H132 -0.88 8.41 14.34", "saddle 2": "O98 1.44 11.27 13.86; Ni112 0.78 10.18 15.22; C113 2.95 5.75 15.47; C114 2.36 7.06 15.89; O115 1.06 7.05 15.87; C116 3.23 8.08 16.28; C117 3.17 9.47 16.55; C118 4.38 10.06 17.22; O119 2.29 10.33 16.24; H120 4.04 5.73 15.55; H121 2.52 4.93 16.06; H122 2.67 5.57 14.43; H123 4.24 7.71 16.39; H124 4.06 10.88 17.87; H125 4.94 9.33 17.79; H126 5.03 10.50 16.46; N127 -0.33 9.05 16.12; N128 -0.90 9.44 14.89; H129 0.40 7.99 16.09; H130 -0.86 9.41 16.91; H131 -1.79 9.92 14.94; H132 -0.96 8.68 14.21", "the path's end": "O98 1.45 11.30 13.85; Ni112 0.76 10.25 15.25; C113 2.98 5.83 15.47; C114 2.42 7.15 15.89; O115 1.11 7.14 15.88; C116 3.28 8.15 16.27; C117 3.19 9.55 16.56; C118 4.39 10.15 17.25; O119 2.29 10.37 16.25; H120 4.06 5.80 15.51; H121 2.56 5.02 16.09; H122 2.66 5.63 14.44; H123 4.30 7.80 16.35; H124 4.07 11.01 17.83; H125 4.91 9.43 17.88; H126 5.08 10.51 16.48; N127 -0.38 9.18 16.20; N128 -0.96 9.61 14.99; H129 0.57 8.00 16.11; H130 -0.82 9.67 16.97; H131 -1.80 10.17 15.05; H132 -1.10 8.86 14.31"}, "notes_on_the_results": {"doubts": ["The program warned of the lowest product in HSE06-D3(BJ) (dispersion reference change).", "The total spin changes between the path's start and saddle 1. The crossing between the spin states wasn't calculated, and may lie higher or slow the step.", "The total spin changes between the reactants apart and the adsorbed complex. The crossing between the spin states wasn't calculated, and may lie higher or slow the step."]}, "run_times": ["search for the lowest product with the learned potential PET-MAD and D3(BJ), 2 runs (132 to 141 atoms): 779 to 1,050 s each on 16 vCPUs (AMD EPYC).", "first guesses at the step's saddles with the learned potential PET-MAD and D3(BJ), 2 runs (132 to 141 atoms): 447 to 883 s each on 16 vCPUs (Intel Xeon).", "relaxations with a learned potential, and not DFT, 3 runs (117 to 132 atoms): 25 to 41 s each on one shared H100.", "checks of the proposed structures with the learned potential PET-MAD and D3(BJ), 3 runs (132 to 141 atoms): 124 to 3,000 s each on 8 vCPUs (AMD EPYC, Intel Xeon).", "r²SCAN+rVV10 relaxation in our DFT code, with the learned potential PET-MAD choosing the steps, 23 runs (112 to 132 atoms): 32 to 1,391 s each on 16 vCPUs (AMD EPYC, AMD EPYC 9755, Intel Xeon).", "r²SCAN+rVV10 single point in our DFT code, with a search for lower electronic states, 23 runs (112 to 132 atoms): 43 to 1,047 s each on 16 vCPUs (AMD EPYC, AMD EPYC 9755, Intel Xeon).", "r²SCAN+rVV10 relaxation of a molecule in our DFT code, with the learned potential PET-MAD choosing the steps (29 atoms): 91 s on 16 vCPUs (Intel Xeon).", "r²SCAN+rVV10 single point of a molecule in our DFT code, with a search for lower electronic states (29 atoms): 116 s on 16 vCPUs (AMD EPYC).", "search for the step's paths with the learned potential PET-MAD and D3(BJ) (132 atoms): 6,285 s on 16 vCPUs (Intel Xeon).", "searches for saddles and their ends with a learned potential, and not DFT, 3 runs (132 atoms): 39 to 517 s each on one shared H100.", "turning groups about their bonds, with no energies: 3 s on 4 vCPUs (Intel Xeon).", "r²SCAN+rVV10 relaxation of a molecule in our DFT code, with the learned potential PET-MAD choosing the steps, 3 runs (6 to 15 atoms): 19 to 112 s each on 8 vCPUs (AMD EPYC, Intel Xeon).", "r²SCAN+rVV10 single point of a molecule in our DFT code, with a search for lower electronic states, 3 runs (6 to 15 atoms): 15 to 79 s each on 8 vCPUs (AMD EPYC, Intel Xeon).", "r²SCAN+rVV10 search for saddles and their ends in our DFT code, with the learned potential PET-MAD choosing the steps (132 atoms): 9,325 s on 16 vCPUs (AMD EPYC).", "rev-vdW-DF2 single point in our DFT code, with a search for lower electronic states, 3 runs (117 to 132 atoms): 133 to 210 s each on 16 vCPUs (AMD EPYC, AMD EPYC 9755, Intel Xeon).", "RPBE single point in our DFT code, with a search for lower electronic states, 3 runs (117 to 132 atoms): 93 to 313 s each on 16 vCPUs (AMD EPYC 9755, Intel Xeon).", "HSE06-D3(BJ) single point in our DFT code, with a search for lower electronic states, 3 runs (117 to 132 atoms): 18 to 31 s each on one H100.", "ωB97M-V single point in our DFT code, with a search for lower electronic states, 3 runs (117 to 132 atoms): 56 to 63 s each on one H100.", "rev-vdW-DF2 single point of a molecule in our DFT code, with a search for lower electronic states, 2 runs (6 to 15 atoms): 17 to 19 s each on 8 vCPUs (AMD EPYC).", "RPBE single point of a molecule in our DFT code, with a search for lower electronic states, 2 runs (6 to 15 atoms): 12 to 19 s each on 8 vCPUs (AMD EPYC, AMD EPYC 9755).", "HSE06-D3(BJ) single point of a molecule in our DFT code, with a search for lower electronic states, 2 runs (6 to 15 atoms): 21 to 49 s each on 8 vCPUs (AMD EPYC, AMD EPYC 9755).", "ωB97M-V single point of a molecule in our DFT code, with a search for lower electronic states, 2 runs (6 to 15 atoms): 62 to 69 s each on 8 vCPUs (AMD EPYC).", "rev-vdW-DF2 single points on 5 structures in our DFT code, with a search for lower electronic states (132 atoms): 726 s on 16 vCPUs (Intel Xeon).", "RPBE single points on 5 structures in our DFT code, with a search for lower electronic states (132 atoms): 570 s on 16 vCPUs (AMD EPYC 9755).", "HSE06-D3(BJ) single points on 5 structures in our DFT code, with a search for lower electronic states (132 atoms): 135 s on one H100.", "ωB97M-V single points on 5 structures in our DFT code, with a search for lower electronic states (132 atoms): 332 s on one H100.", "r²SCAN+rVV10 force constants by finite differences in our DFT code, 7 runs (117 to 132 atoms): 859 to 2,424 s each on 16 vCPUs (AMD EPYC, AMD EPYC 9755, Intel Xeon, Intel Xeon 6975P-C).", "r²SCAN+rVV10 force constants by finite differences in our DFT code, 2 runs (6 to 15 atoms): 100 to 256 s each on 8 vCPUs (AMD EPYC, Intel Xeon)."]}